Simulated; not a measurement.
{"formula": "Ba3Zn8Al3", "space_group": "Immm", "property": "electric field gradients and quadrupole couplings", "method": {"name": "r²SCAN", "program": "dft", "known_error": "In our tests on 74 crystals, 83 quadrupole couplings of various elements lay typically 10% from the measured ones, and within 25% four times in five, though small ones can be far off."}, "notes": ["The gradients are for atoms at rest. Vzz is the tensor's principal value of largest size. A coupling is the size of eQVzz/h, for the isotope's tabulated quadrupole moment Q (Stone, IAEA, INDC(NDS)-0833, 2021). A site's number counts its element's sites in the structure's order."], "caution": "Some of these results are doubtful; see the notes after them.", "structure": {"cell": {"a": 4.328, "b": 11.278, "c": 12.905}, "sites": [["Ba", "2a", 0, 0, 0], ["Ba", "4i", 0, 0, 0.2824], ["Zn", "8l", 0, 0.2941, 0.1164], ["Zn", "8l", 0, 0.3059, 0.3218], ["Al", "2d", 0.5, 0, 0.5], ["Al", "4h", 0, 0.1864, 0.5]], "relaxed_in": "r²SCAN", "starting_structure": "a guess, made by putting other elements into a known structure and scaling its cell"}, "values": {"sites": {"Ba1": {"Vzz_1e21_V_per_m2": 11.9, "asymmetry": 0.87, "isotope": "137Ba", "quadrupole_coupling_size_MHz": 68.2, "highest_NQR_line_MHz": 38.1}, "Ba2": {"Vzz_1e21_V_per_m2": 12.6, "asymmetry": 0.12, "isotope": "137Ba", "quadrupole_coupling_size_MHz": 71.9, "highest_NQR_line_MHz": 36.1}, "Zn1": {"Vzz_1e21_V_per_m2": -2.09, "asymmetry": 0.45, "isotope": "67Zn", "quadrupole_coupling_size_MHz": 6.16, "highest_NQR_line_MHz": 1.78}, "Zn2": {"Vzz_1e21_V_per_m2": 2.72, "asymmetry": 0.89, "isotope": "67Zn", "quadrupole_coupling_size_MHz": 8.03, "highest_NQR_line_MHz": 2.16}, "Al1": {"Vzz_1e21_V_per_m2": -1.38, "asymmetry": 0.51, "Vzz_axis": "along c", "isotope": "27Al", "quadrupole_coupling_size_MHz": 4.88, "highest_NQR_line_MHz": 1.4}, "Al2": {"Vzz_1e21_V_per_m2": 2.34, "asymmetry": 0.33, "Vzz_axis": "along b", "isotope": "27Al", "quadrupole_coupling_size_MHz": 8.28, "highest_NQR_line_MHz": 2.43}}}, "ground_state": {"method": "r²SCAN", "program": "dft", "energy_above_hull_meV_per_atom": 80, "magnetic_order": "none"}, "notes_on_the_results": {"notes": ["By Löwdin's projections, Al1's p orbital along the axis of Vzz holds 0.95 electrons, and the two across it 0.77 each on average; Al2's p orbital along the axis of Vzz holds 0.84 electrons, and the two across it 1.07 each on average. These counts move charge from anions to cations, so they compare only between sites with like neighbours, and to about 0.03 electron. In our tests such counts followed large changes of a gradient, but not always those of about 10%.", "At Ba1, Ba2, Zn1 and Zn2, a coarser mesh of k-points may change the gradient by up to a quarter, or by 0.04 × 10²¹ V/m² where it is small.", "Where the asymmetry is near 1, Vzz's sign and axis say little.", "The remaining notes are on the crystal's structure and ground state.", "The crystal's relaxation moved far from the starting structure."]}, "run_times": {"this_property": ["r²SCAN single point with electric field gradients, 2 runs (14 atoms): 12 s (288 k-points) and 16 s (640 k-points) on 16 vCPUs (AMD EPYC).", "r²SCAN single point (14 atoms, 288 k-points): 17 s on 16 vCPUs (AMD EPYC).", "Together these used 12 vCPU-minutes."]}}